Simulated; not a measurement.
{"series": "Clean interfaces of amorphous HfO₂, by the electrode", "what_changes": "the electrode", "about": "These values are gathered from the members' own records, and the series may have further members that aren't given here. A pair of members is compared in the methods that have both. The methods disagree on it if two put it in opposite orders, each by more than any stated margin, and it's otherwise too close to tell if one is within that margin. Signs are counted likewise. A percentage is null where the mean size is within the margin. Agreement between methods doesn't show that they're right.", "quantities": [{"quantity": "the barrier for electrons, in eV", "methods_and_checks": ["Plane-wave PAW DFT, with waves that fade out about a cutoff of 510 eV and end at 561, a shifted 2×2×1 k-mesh and 0.2 eV of Gaussian smearing, extrapolated to none. The meta-GGA r²SCAN relaxed all the atoms. The screened hybrid HSE06, the meta-GGA LAK and the GGA PBEsol are single points on its structures. Each functional's last run had a search for lower electronic states, and a free spin unless a note says otherwise. A hybrid gives the oxide the widest gap of these, and is the least suited to the metal. The oxide's band edges are its bulk's in the same functional, lined up by the potential at its inner atoms. A glass's lie in the tails of its bands. A barrier comes from a straight line through the oxide's inner potentials, extended towards the metal, though in a glass they can bend. That failed our check, as it did no better between like cases than predicting no change. Against 8 measured barriers for electrons, in stacks with oxidised interfaces, HSE06 was 0.80 eV off on average (25% of their size), mostly too low. That failed our check, as it did no better between like cases than predicting no change. A defect's shift of the barrier had the measured sign in 9 of 9 cases in HSE06, as a median over sites, though 7 of those medians were under 0.1 eV. No formation energy or size of a shift was checked."], "members": [{"member": "Pt(111), interface 1", "note": "With a free spin HSE06 makes a false magnet of this electrode (0.46 μB on its average atom), so its values here have no spin. With a free spin LAK makes a false magnet of this electrode (0.43 μB on its average atom), so its values here have no spin. ", "HSE06": 3.23, "LAK": 2.77, "r²SCAN": 2.7, "PBEsol": 2.36}, {"member": "Pt(111), interface 2", "note": "With a free spin HSE06 makes a false magnet of this electrode (0.46 μB on its average atom), so its values here have no spin. With a free spin LAK makes a false magnet of this electrode (0.43 μB on its average atom), so its values here have no spin. ", "HSE06": 3.43, "LAK": 2.94, "r²SCAN": 2.88, "PBEsol": 2.53}, {"member": "Ru(0001), interface 1", "note": "With a free spin HSE06 makes a false magnet of this electrode (0.26 μB on its average atom), so its values here have no spin. ", "HSE06": 2.34, "LAK": 1.93, "r²SCAN": 1.87, "PBEsol": 1.6}, {"member": "Ru(0001), interface 2", "note": "With a free spin HSE06 makes a false magnet of this electrode (0.26 μB on its average atom), so its values here have no spin. ", "HSE06": 2.7, "LAK": 2.25, "r²SCAN": 2.17, "PBEsol": 1.89}, {"member": "TaN(001) with 4.8 more O per nm², interface 1", "HSE06": 1.71, "LAK": 1.32, "r²SCAN": 1.32, "PBEsol": 1.1}, {"member": "TaN(001) with 4.8 more O per nm², interface 2"}, {"member": "TaN(001), interface 1"}, {"member": "TaN(001), interface 2", "LAK": 0.76, "r²SCAN": 0.78, "PBEsol": 0.62}, {"member": "TiN(001) with 5.2 more O per nm², interface 1", "note": "In r²SCAN this glass's bands lie about 0.3 eV higher in its middle than near its faces, which a charged defect feels, and which the given edges average out. "}, {"member": "TiN(001) with 5.2 more O per nm², interface 2", "note": "In r²SCAN this glass's bands lie about 0.3 eV higher in its middle than near its faces, which a charged defect feels, and which the given edges average out. ", "HSE06": 3.01, "LAK": 2.66, "r²SCAN": 2.6, "PBEsol": 2.3}, {"member": "TiN(001), interface 1", "HSE06": 1.32, "LAK": 1.04, "r²SCAN": 1.04}, {"member": "TiN(001), interface 2"}, {"member": "TiN(111) with 5.2 more O per nm², interface 1", "note": "In PBEsol the oxide's inner atoms hold a little charge at the Fermi level, in the tails of the electrode's states or in states of their own. With a free spin HSE06 makes a false magnet of this electrode (0.12 μB on its average atom), so its values here have no spin. The clean oxide has filled states of its own in its gap, 0.7 and 1.3 eV under the Fermi level in r²SCAN. The Ti-ended electrode has taken more than the further oxygen, and has left three or four neutral O vacancies through the film, so this oxide is reduced, and most of its inner sites lie near one. ", "HSE06": 0.58, "LAK": 0.39, "r²SCAN": 0.41, "PBEsol": 0.34}, {"member": "TiN(111) with 5.2 more O per nm², interface 2", "note": "In PBEsol the oxide's inner atoms hold a little charge at the Fermi level, in the tails of the electrode's states or in states of their own. With a free spin HSE06 makes a false magnet of this electrode (0.12 μB on its average atom), so its values here have no spin. The clean oxide has filled states of its own in its gap, 0.7 and 1.3 eV under the Fermi level in r²SCAN. The Ti-ended electrode has taken more than the further oxygen, and has left three or four neutral O vacancies through the film, so this oxide is reduced, and most of its inner sites lie near one. "}, {"member": "Ti₃AlC(001), interface 1", "note": "In r²SCAN and PBEsol the oxide's inner atoms hold a little charge at the Fermi level, in the tails of the electrode's states or in states of their own. With a free spin HSE06 makes a false magnet of this electrode (0.10 μB on its average atom), so its values here have no spin.", "HSE06": 1.19, "r²SCAN": 0.91}, {"member": "Ti₃AlC(001), interface 2", "note": "In r²SCAN and PBEsol the oxide's inner atoms hold a little charge at the Fermi level, in the tails of the electrode's states or in states of their own. With a free spin HSE06 makes a false magnet of this electrode (0.10 μB on its average atom), so its values here have no spin.", "HSE06": 0.87, "LAK": 0.63, "r²SCAN": 0.61, "PBEsol": 0.49}, {"member": "W(110) with 6.2 more O per nm², interface 1"}, {"member": "W(110) with 6.2 more O per nm², interface 2", "r²SCAN": 1.0}, {"member": "W(110), interface 1", "note": "In r²SCAN this glass's bands lie about 0.3 eV lower in its middle than near its faces, which a charged defect feels, and which the given edges average out. ", "HSE06": 1.6, "r²SCAN": 1.22}, {"member": "W(110), interface 2", "note": "In r²SCAN this glass's bands lie about 0.3 eV lower in its middle than near its faces, which a charged defect feels, and which the given edges average out. ", "HSE06": 1.48, "LAK": 1.19, "PBEsol": 0.95}]}, {"quantity": "the barrier for holes, in eV", "methods_and_checks": ["Plane-wave PAW DFT, with waves that fade out about a cutoff of 510 eV and end at 561, a shifted 2×2×1 k-mesh and 0.2 eV of Gaussian smearing, extrapolated to none. The meta-GGA r²SCAN relaxed all the atoms. The screened hybrid HSE06, the meta-GGA LAK and the GGA PBEsol are single points on its structures. Each functional's last run had a search for lower electronic states, and a free spin unless a note says otherwise. A hybrid gives the oxide the widest gap of these, and is the least suited to the metal. The oxide's band edges are its bulk's in the same functional, lined up by the potential at its inner atoms. A glass's lie in the tails of its bands. A barrier comes from a straight line through the oxide's inner potentials, extended towards the metal, though in a glass they can bend. That failed our check, as it did no better between like cases than predicting no change. Against 8 measured barriers for electrons, in stacks with oxidised interfaces, HSE06 was 0.80 eV off on average (25% of their size), mostly too low. That failed our check, as it did no better between like cases than predicting no change. A defect's shift of the barrier had the measured sign in 9 of 9 cases in HSE06, as a median over sites, though 7 of those medians were under 0.1 eV. No formation energy or size of a shift was checked."], "members": [{"member": "Pt(111), interface 1", "note": "With a free spin HSE06 makes a false magnet of this electrode (0.46 μB on its average atom), so its values here have no spin. With a free spin LAK makes a false magnet of this electrode (0.43 μB on its average atom), so its values here have no spin. ", "HSE06": 2.33, "LAK": 1.82, "r²SCAN": 1.75, "PBEsol": 1.53}, {"member": "Pt(111), interface 2", "note": "With a free spin HSE06 makes a false magnet of this electrode (0.46 μB on its average atom), so its values here have no spin. With a free spin LAK makes a false magnet of this electrode (0.43 μB on its average atom), so its values here have no spin. ", "HSE06": 2.13, "LAK": 1.64, "r²SCAN": 1.56, "PBEsol": 1.36}, {"member": "Ru(0001), interface 1", "note": "With a free spin HSE06 makes a false magnet of this electrode (0.26 μB on its average atom), so its values here have no spin. ", "HSE06": 3.22, "LAK": 2.66, "r²SCAN": 2.58, "PBEsol": 2.29}, {"member": "Ru(0001), interface 2", "note": "With a free spin HSE06 makes a false magnet of this electrode (0.26 μB on its average atom), so its values here have no spin. ", "HSE06": 2.85, "LAK": 2.34, "r²SCAN": 2.27, "PBEsol": 2.0}, {"member": "TaN(001) with 4.8 more O per nm², interface 1", "HSE06": 3.84, "LAK": 3.26, "r²SCAN": 3.12, "PBEsol": 2.79}, {"member": "TaN(001) with 4.8 more O per nm², interface 2", "HSE06": 4.04, "LAK": 3.45, "r²SCAN": 3.31, "PBEsol": 2.96}, {"member": "TaN(001), interface 1", "HSE06": 4.27, "LAK": 3.64, "r²SCAN": 3.52, "PBEsol": 3.16}, {"member": "TaN(001), interface 2", "HSE06": 4.45, "LAK": 3.82, "r²SCAN": 3.67, "PBEsol": 3.28}, {"member": "TiN(001) with 5.2 more O per nm², interface 1", "note": "In r²SCAN this glass's bands lie about 0.3 eV higher in its middle than near its faces, which a charged defect feels, and which the given edges average out. "}, {"member": "TiN(001) with 5.2 more O per nm², interface 2", "note": "In r²SCAN this glass's bands lie about 0.3 eV higher in its middle than near its faces, which a charged defect feels, and which the given edges average out. ", "HSE06": 2.54, "LAK": 1.92, "r²SCAN": 1.84, "PBEsol": 1.59}, {"member": "TiN(001), interface 1", "HSE06": 4.24, "LAK": 3.55, "r²SCAN": 3.4, "PBEsol": 2.97}, {"member": "TiN(001), interface 2", "HSE06": 4.55, "LAK": 3.86, "r²SCAN": 3.7, "PBEsol": 3.23}, {"member": "TiN(111) with 5.2 more O per nm², interface 1", "note": "In PBEsol the oxide's inner atoms hold a little charge at the Fermi level, in the tails of the electrode's states or in states of their own. With a free spin HSE06 makes a false magnet of this electrode (0.12 μB on its average atom), so its values here have no spin. The clean oxide has filled states of its own in its gap, 0.7 and 1.3 eV under the Fermi level in r²SCAN. The Ti-ended electrode has taken more than the further oxygen, and has left three or four neutral O vacancies through the film, so this oxide is reduced, and most of its inner sites lie near one. ", "HSE06": 4.97, "LAK": 4.19, "r²SCAN": 4.04, "PBEsol": 3.56}, {"member": "TiN(111) with 5.2 more O per nm², interface 2", "note": "In PBEsol the oxide's inner atoms hold a little charge at the Fermi level, in the tails of the electrode's states or in states of their own. With a free spin HSE06 makes a false magnet of this electrode (0.12 μB on its average atom), so its values here have no spin. The clean oxide has filled states of its own in its gap, 0.7 and 1.3 eV under the Fermi level in r²SCAN. The Ti-ended electrode has taken more than the further oxygen, and has left three or four neutral O vacancies through the film, so this oxide is reduced, and most of its inner sites lie near one. ", "HSE06": 4.67, "LAK": 3.94, "r²SCAN": 3.79, "PBEsol": 3.35}, {"member": "Ti₃AlC(001), interface 1", "note": "In r²SCAN and PBEsol the oxide's inner atoms hold a little charge at the Fermi level, in the tails of the electrode's states or in states of their own. With a free spin HSE06 makes a false magnet of this electrode (0.10 μB on its average atom), so its values here have no spin.", "HSE06": 4.36, "LAK": 3.65, "r²SCAN": 3.54, "PBEsol": 3.14}, {"member": "Ti₃AlC(001), interface 2", "note": "In r²SCAN and PBEsol the oxide's inner atoms hold a little charge at the Fermi level, in the tails of the electrode's states or in states of their own. With a free spin HSE06 makes a false magnet of this electrode (0.10 μB on its average atom), so its values here have no spin.", "HSE06": 4.69, "LAK": 3.95, "r²SCAN": 3.84, "PBEsol": 3.4}, {"member": "W(110) with 6.2 more O per nm², interface 1", "HSE06": 4.11, "LAK": 3.47, "r²SCAN": 3.37, "PBEsol": 3.04}, {"member": "W(110) with 6.2 more O per nm², interface 2", "HSE06": 4.22, "LAK": 3.56, "r²SCAN": 3.45, "PBEsol": 3.1}, {"member": "W(110), interface 1", "note": "In r²SCAN this glass's bands lie about 0.3 eV lower in its middle than near its faces, which a charged defect feels, and which the given edges average out. ", "HSE06": 3.96, "LAK": 3.3, "r²SCAN": 3.22, "PBEsol": 2.88}, {"member": "W(110), interface 2", "note": "In r²SCAN this glass's bands lie about 0.3 eV lower in its middle than near its faces, which a charged defect feels, and which the given edges average out. ", "HSE06": 4.07, "LAK": 3.39, "r²SCAN": 3.3, "PBEsol": 2.94}]}]}